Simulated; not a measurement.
{"formula": "Zr5Sb", "space_group": "Cmmm", "property": "Bader charges", "method": {"name": "r²SCAN, with Bader's analysis of the density", "program": "our DFT code", "known_error": "In our tests on over 100 crystals, our DFT code's and VASP's mean charges of an element differed by 0.01 e in the median, and by about 0.3 e at most, in perchlorates, where our DFT code's match a calculation with all the electrons."}, "notes": ["Sites are numbered by element in the order of the structure's list, and are given only where an element's atoms differ by 0.05 e or more.", "A Bader charge is not an oxidation state: in a salt it's usually smaller, and in an alloy it also counts how the atoms share the space.", "Our own script averages the atoms' charges, and gives any maximum of the density on a bond between two like atoms of a non-metal or metalloid to those atoms.", "Electrons between the atoms, as in an electride, count as an atom's unless the density has a maximum there.", "The values leave out spin–orbit coupling."], "structure": {"cell": {"a": 4.384, "b": 14.3, "c": 4.337}, "sites": [["Zr", "2a", 0, 0, 0], ["Zr", "4i", 0, 0.3318, 0], ["Zr", "4j", 0, 0.1674, 0.5], ["Sb", "2c", 0.5, 0, 0.5]], "relaxed_in": "r²SCAN", "starting_structure": "a calculated one from the Alexandria database"}, "values": {"mean_charges_e": {"Zr": 0.33, "Sb": -1.66}, "charges_of_unlike_sites_e": {"Zr1": 0.53, "Zr2": 0.28, "Zr3": 0.29}, "mean_basin_volumes_Å3": {"Zr": 20.9, "Sb": 31.5}}, "ground_state": {"method": "r²SCAN", "program": "our DFT code", "energy_above_hull_meV_per_atom": 90, "magnetic_order": "none"}, "run_times": {"this_property": ["Our DFT code, r²SCAN single point with Bader charges (6 atoms, 672 k-points): 51 s on 4 vCPUs (Intel Xeon)."]}}